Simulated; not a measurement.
{"series": "Ions by the loss of X from SiOBrX, in the gas", "what_changes": "the ligand X", "about": "These values are gathered from the members' own records, and the series may have further members that aren't given here. A pair of members is compared in the methods that have both. The methods disagree on it if two put it in opposite orders, each by more than any stated margin, and it's otherwise too close to tell if one is within that margin. Signs are counted likewise. A percentage is null where the mean size is within the margin. Agreement between methods doesn't show that they're right.", "quantities": [{"quantity": "the threshold at 0 K of dissociative attachment, with the electron on what is lost, in eV", "methods_and_checks": ["A threshold is the least energy that an electron has to bring for the parts at rest, with no barrier or resonance calculated, and a negative one means that the step gives out energy. Single points in PySCF, in a triple-zeta basis with diffuse functions (quadruple zeta for CCSD(T)), on ωB97X-D3(BJ) structures, with a shared spin–orbit shift and, unless the value is vertical, zero-point energy. A member may never have been made. Each ion has the lowest form that any start reached. Other isomers weren't searched for, and may lie lower. Thresholds of attachment aren't checked against measurements."], "members": [{"member": "e⁻ + Si(O)HBr → SiOBr + H⁻ (X = H)", "ωB97M-V": 2.7, "PBE0-D3(BJ)": 2.72, "r²SCAN-D4": 2.61, "B2GP-PLYP-D3(BJ)": 2.88, "CCSD(T)": 2.77}, {"member": "e⁻ + SiOFBr → SiOBr + F⁻ (X = F)", "ωB97M-V": 2.71, "PBE0-D3(BJ)": 2.62, "r²SCAN-D4": 2.63, "B2GP-PLYP-D3(BJ)": 2.64, "CCSD(T)": 2.75}, {"member": "e⁻ + SiOClBr → SiOBr + Cl⁻ (X = Cl)", "ωB97M-V": 0.69, "PBE0-D3(BJ)": 0.67, "r²SCAN-D4": 0.6, "B2GP-PLYP-D3(BJ)": 0.67, "CCSD(T)": 0.71}], "agreement": {"margin": 0.05, "all methods": {"on_each_member's_sign": {"agree": 3, "disagree": 0}, "on_each_pair's_order": {"agree": 2, "disagree": 0, "too_close_to_tell": 1}}, "PBE0-D3(BJ) against ωB97M-V": {"on_each_member's_sign": {"agree": 3, "disagree": 0}, "on_each_pair's_order": {"agree": 2, "disagree": 0, "too_close_to_tell": 1}, "mean_difference": -0.03, "mean_absolute_difference_as_percent_of_the_mean_size": 2.1, "mean_absolute_difference_in_changes_between_members_as_percent_of_their_mean_size": 5.4}, "r²SCAN-D4 against ωB97M-V": {"on_each_member's_sign": {"agree": 3, "disagree": 0}, "on_each_pair's_order": {"agree": 2, "disagree": 0, "too_close_to_tell": 1}, "mean_difference": -0.0867, "mean_absolute_difference_as_percent_of_the_mean_size": 4.3, "mean_absolute_difference_in_changes_between_members_as_percent_of_their_mean_size": 0.5}, "B2GP-PLYP-D3(BJ) against ωB97M-V": {"on_each_member's_sign": {"agree": 3, "disagree": 0}, "on_each_pair's_order": {"agree": 2, "disagree": 0, "too_close_to_tell": 1}, "mean_difference": 0.03, "mean_absolute_difference_as_percent_of_the_mean_size": 4.4, "mean_absolute_difference_in_changes_between_members_as_percent_of_their_mean_size": 12.4}, "CCSD(T) against ωB97M-V": {"on_each_member's_sign": {"agree": 3, "disagree": 0}, "on_each_pair's_order": {"agree": 2, "disagree": 0, "too_close_to_tell": 1}, "mean_difference": 0.0433, "mean_absolute_difference_as_percent_of_the_mean_size": 2.1, "mean_absolute_difference_in_changes_between_members_as_percent_of_their_mean_size": 2.5}}}, {"quantity": "the threshold at 0 K of dissociative ionisation, in eV", "methods_and_checks": ["A threshold is the least energy that an electron has to bring for the parts at rest, with no barrier or resonance calculated, and a negative one means that the step gives out energy. Single points in PySCF, in a triple-zeta basis with diffuse functions (quadruple zeta for CCSD(T)), on ωB97X-D3(BJ) structures, with a shared spin–orbit shift and, unless the value is vertical, zero-point energy. A member may never have been made. Each ion has the lowest form that any start reached. Other isomers weren't searched for, and may lie lower. The check that follows covers only the members that are marked as within it. On 16 measured thresholds of dissociative ionisation (of halomethanes, three hydrides and three carbonyls), ωB97M-V is off by a mean of 0.25 eV (2.1%), which passes the limit of 3% that was set beforehand, as do its trends."], "members": [{"member": "e⁻ + Si(O)HBr → SiOBr⁺ + H + 2 e⁻ (X = H)", "ωB97M-V": 12.52, "PBE0-D3(BJ)": 12.49, "r²SCAN-D4": 12.47, "B2GP-PLYP-D3(BJ)": 12.4, "CCSD(T)": 12.5}, {"member": "e⁻ + SiOFBr → SiOBr⁺ + F + 2 e⁻ (X = F)", "ωB97M-V": 15.1, "PBE0-D3(BJ)": 15.02, "r²SCAN-D4": 15.1, "B2GP-PLYP-D3(BJ)": 15.0, "CCSD(T)": 15.1}, {"member": "e⁻ + SiOClBr → SiOBr⁺ + Cl + 2 e⁻ (X = Cl)", "ωB97M-V": 13.32, "PBE0-D3(BJ)": 13.37, "r²SCAN-D4": 13.35, "B2GP-PLYP-D3(BJ)": 13.19, "CCSD(T)": 13.25}], "agreement": {"margin": 0.05, "all methods": {"on_each_member's_sign": {"agree": 3, "disagree": 0}, "on_each_pair's_order": {"agree": 3, "disagree": 0}}, "PBE0-D3(BJ) against ωB97M-V": {"on_each_member's_sign": {"agree": 3, "disagree": 0}, "on_each_pair's_order": {"agree": 3, "disagree": 0}, "mean_difference": -0.02, "mean_absolute_difference_as_percent_of_the_mean_size": 0.4, "mean_absolute_difference_in_changes_between_members_as_percent_of_their_mean_size": 5.0}, "r²SCAN-D4 against ωB97M-V": {"on_each_member's_sign": {"agree": 3, "disagree": 0}, "on_each_pair's_order": {"agree": 3, "disagree": 0}, "mean_difference": -0.00667, "mean_absolute_difference_as_percent_of_the_mean_size": 0.2, "mean_absolute_difference_in_changes_between_members_as_percent_of_their_mean_size": 3.1}, "B2GP-PLYP-D3(BJ) against ωB97M-V": {"on_each_member's_sign": {"agree": 3, "disagree": 0}, "on_each_pair's_order": {"agree": 3, "disagree": 0}, "mean_difference": -0.117, "mean_absolute_difference_as_percent_of_the_mean_size": 0.9, "mean_absolute_difference_in_changes_between_members_as_percent_of_their_mean_size": 1.2}, "CCSD(T) against ωB97M-V": {"on_each_member's_sign": {"agree": 3, "disagree": 0}, "on_each_pair's_order": {"agree": 3, "disagree": 0}, "mean_difference": -0.03, "mean_absolute_difference_as_percent_of_the_mean_size": 0.2, "mean_absolute_difference_in_changes_between_members_as_percent_of_their_mean_size": 2.7}}}, {"quantity": "the threshold at 0 K of dissociative attachment, with the electron on what remains, in eV", "methods_and_checks": ["A threshold is the least energy that an electron has to bring for the parts at rest, with no barrier or resonance calculated, and a negative one means that the step gives out energy. Single points in PySCF, in a triple-zeta basis with diffuse functions (quadruple zeta for CCSD(T)), on ωB97X-D3(BJ) structures, with a shared spin–orbit shift and, unless the value is vertical, zero-point energy. A member may never have been made. Each ion has the lowest form that any start reached. Other isomers weren't searched for, and may lie lower. Thresholds of attachment aren't checked against measurements."], "members": [{"member": "e⁻ + Si(O)HBr → SiOBr⁻ + H (X = H)", "ωB97M-V": 0.14, "PBE0-D3(BJ)": 0.18, "r²SCAN-D4": 0.27, "B2GP-PLYP-D3(BJ)": 0.2, "CCSD(T)": 0.2}, {"member": "e⁻ + SiOFBr → SiOBr⁻ + F (X = F)", "ωB97M-V": 2.72, "PBE0-D3(BJ)": 2.72, "r²SCAN-D4": 2.9, "B2GP-PLYP-D3(BJ)": 2.81, "CCSD(T)": 2.81}, {"member": "e⁻ + SiOClBr → SiOBr⁻ + Cl (X = Cl)", "ωB97M-V": 0.95, "PBE0-D3(BJ)": 1.07, "r²SCAN-D4": 1.15, "B2GP-PLYP-D3(BJ)": 0.99, "CCSD(T)": 0.95}], "agreement": {"margin": 0.05, "all methods": {"on_each_member's_sign": {"agree": 3, "disagree": 0}, "on_each_pair's_order": {"agree": 3, "disagree": 0}}, "PBE0-D3(BJ) against ωB97M-V": {"on_each_member's_sign": {"agree": 3, "disagree": 0}, "on_each_pair's_order": {"agree": 3, "disagree": 0}, "mean_difference": 0.0533, "mean_absolute_difference_as_percent_of_the_mean_size": 4.2, "mean_absolute_difference_in_changes_between_members_as_percent_of_their_mean_size": 4.7}, "r²SCAN-D4 against ωB97M-V": {"on_each_member's_sign": {"agree": 3, "disagree": 0}, "on_each_pair's_order": {"agree": 3, "disagree": 0}, "mean_difference": 0.17, "mean_absolute_difference_as_percent_of_the_mean_size": 13.4, "mean_absolute_difference_in_changes_between_members_as_percent_of_their_mean_size": 2.7}, "B2GP-PLYP-D3(BJ) against ωB97M-V": {"on_each_member's_sign": {"agree": 3, "disagree": 0}, "on_each_pair's_order": {"agree": 3, "disagree": 0}, "mean_difference": 0.0633, "mean_absolute_difference_as_percent_of_the_mean_size": 5.0, "mean_absolute_difference_in_changes_between_members_as_percent_of_their_mean_size": 1.9}, "CCSD(T) against ωB97M-V": {"on_each_member's_sign": {"agree": 3, "disagree": 0}, "on_each_pair's_order": {"agree": 3, "disagree": 0}, "mean_difference": 0.05, "mean_absolute_difference_as_percent_of_the_mean_size": 3.9, "mean_absolute_difference_in_changes_between_members_as_percent_of_their_mean_size": 3.5}}}]}